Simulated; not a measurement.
{"formula": "Cu8SiSe6", "space_group": "Pmn2_1", "property": "point defect", "of": {"defect": "P on Si's site"}, "method": {"name": "DD-RSH-CAM supercell at one k-point, with the atoms held where r²SCAN left them after a search in PBEsol, and corrected for its size", "program": "VASP 6.6.1, with our DFT code for the band gap and the permittivities, our DFT code for the step to the valence-band top, and pydefect 0.10.1 for the correction", "known_error": "Seventeen donors' levels were 0.19 eV from measured ones on average, but the six deeper than 0.1 eV were 0.4 off and the worst 1.7. Any check of this hybrid's levels against measurement, here or in the notes, used r²SCAN's step from the supercell's highest filled level to the valence-band top. None was repeated with the hybrid's own step, which is used here. That step is calculated in our DFT code, and is taken to be the same in VASP."}, "notes": ["Only the nearest neighbours are listed, so longer bonds may be left out.", "The remaining notes are on the crystal's structure and ground state.", "r²SCAN puts Cu's and Ag's filled d levels too high, so such a compound's gap is typically 0.6 to 1.1 eV too narrow, and can close."], "caution": "Some of these results are doubtful; see the notes after them.", "values": {"host_band_gap_eV": 1.57, "stable_charges": [1, 0], "transition_levels": [{"charges": "+1/0", "above_valence_band_eV": 1.42, "below_conduction_band_eV": 0.16}]}, "structure": {"cell": {"a": 7.23, "b": 7.201, "c": 10.213}, "sites": [["Cu", "2a", 0, 0.0866, 0], ["Cu", "2a", 0, 0.2516, 0.442], ["Cu", "4b", 0.2176, 0.601, 0.8134], ["Cu", "4b", 0.1886, 0.6492, 0.1274], ["Cu", "4b", 0.1868, 0.0032, 0.2069], ["Si", "2a", 0, 0.7547, 0.4762], ["Se", "2a", 0, 0.2838, 0.207], ["Se", "2a", 0, 0.5035, 0.6096], ["Se", "2a", 0, 0.7589, 0.9555], ["Se", "2a", 0, 1.0077, 0.6029], ["Se", "4b", 0.2396, 0.2519, 0.8557]], "relaxed_in": "r²SCAN", "starting_structure": "a measured one from the Crystallography Open Database"}, "ground_state": {"method": "r²SCAN", "program": "our DFT code", "energy_above_hull_meV_per_atom": 74, "magnetic_order": "none"}, "notes_on_the_results": {"notes": ["By its imaginary polar vibration the perfect crystal would distort at 0 K, and these numbers are for the undistorted form.", "Charges from +1 to −1 were calculated, in a supercell of 60 atoms whose images lie 10.2 Å apart. There, at one mean-value k-point, away from Γ, VASP relaxed twelve defect structures with PBEsol, and then, with r²SCAN, the best at each charge that the defect held. A relaxation stops, often at its first step in the second functional, once it is predicted to gain under 4 meV more in the first or 8 meV in the second, and that gain is counted. One that runs out of steps may have up to 50 meV left. The size correction (after Kumagai and Oba) uses a static permittivity taken as 16.4 to 18.5 by axis. In our DFT code's perturbation theory with r²SCAN a polar vibration is imaginary, at 25i cm⁻¹, so the crystal has no static permittivity of its own, and that vibration is taken as real and very soft.", "VASP then ran DD-RSH-CAM on three of the defect's structures and on the perfect cell, with the atoms held. Those are the states that were stable in r²SCAN or might become so, and the hybrid hasn't tested any other charge. The valence-band top is the perfect cell's highest level, moved by DD-RSH-CAM's own step from its k-point to the true top, and the gap of 1.6 eV is DD-RSH-CAM's by our DFT code. The step from the perfect cell's highest filled level to the valence-band top is 0.30 eV, by two DD-RSH-CAM runs in our DFT code on r²SCAN's structures: the perfect supercell at its one k-point, and the crystal's own cell on a k-mesh. Having only one k-point shifts that level, usually downwards through the exact exchange, and counting the step from it cancels that error. DD-RSH-CAM's share of exact exchange falls from 100% at short range to 9% at long range, which is the inverse of the crystal's electronic permittivity, and is half way between at 0.4 Å. In our tests DD-RSH-CAM gives Cu₂O its measured gap, but makes those of CuCl, CuBr and CuI 0.5 to 0.8 eV too wide.", "As the Fermi level rises through the gap, the defect's charge goes from +1 to 0. (+1/0) lies 1.42 eV above the valence-band top and 0.16 eV below the conduction-band bottom. No negative state was found to be stable in the gap (though the crossing (0/−1) lies only 0.30 eV inside the conduction band).", "Counting from the valence-band top, the study from r²SCAN's energies, in HSE06's gap of 1.3 eV, has (+1/−1) at 0.96 eV. That puts (+1/−1) 0.33 eV below HSE06's conduction-band bottom.", "At a charge of +1, it has 4 Se at 2.22 Å, where Si had 4 Se at 2.23 to 2.26 Å. At a charge of 0, with one unpaired electron and 70% of the atoms' spin on three Se and one P, it has 4 Se at 2.25 to 2.32 Å, where Si had 4 Se at 2.23 to 2.26 Å.", "At a charge of −1, DD-RSH-CAM leaves a force of 1.0 eV/Å, net of any in the perfect cell, on an atom of a localised state that misses being stable by 0.30 eV, so that state might gain up to some tenths of an eV by relaxing."]}, "run_times": {"this_property": ["Our DFT code, r²SCAN DFPT permittivity and Born charges with their ground state (30 atoms, 72 k-points, further k-points of its own for the field's response): 14 min on 16 vCPUs (Intel Xeon).", "Our DFT code, RPA@r²SCAN dielectric matrix at one q-point with its ground state (30 atoms, 2 k-points, 2,218 empty bands, 100 eV screening cutoff): 83 s on 16 vCPUs (AMD EPYC).", "Our DFT code, DD-RSH-CAM single point (30 atoms, 36 k-points): 16 min on 32 vCPUs (Intel Xeon).", "Our DFT code, DD-RSH-CAM's screened stand-in single point with band energies (30 atoms, 36 k-points, bands at 2 k-points): 11 min on 32 vCPUs (Intel Xeon).", "Our DFT code, r²SCAN single point (30 atoms, 24 k-points): 47 s on 4 vCPUs (AMD EPYC).", "Our DFT code, HSE06 single point with band energies (30 atoms, 36 k-points, bands at 2 k-points): 11 min on 32 vCPUs (AMD EPYC).", "Our DFT code, r²SCAN single point with band energies (30 atoms, 32 k-points, bands at 4 k-points): 61 s on 4 vCPUs (AMD EPYC).", "Our DFT code, r²SCAN DFPT Γ-point phonons, permittivity and Born charges with their ground state (30 atoms, 72 k-points, further k-points of its own for the field's response): 12 min on 16 vCPUs (AMD EPYC).", "Our DFT code, r²SCAN DFPT Γ-point phonons with their ground state (30 atoms, 280 k-points): 26 min on 16 vCPUs (AMD EPYC).", "pydefect, finite-size charge corrections, 13 runs: 2 to 3 s each on 4 vCPUs, summing to 27 s.", "Our DFT code, DD-RSH-CAM single point of the perfect supercell for the step to the valence-band top (60 atoms, 1 k-point): 30 s on 16 vCPUs (Intel Xeon).", "Our DFT code, DD-RSH-CAM single point with band edges for the step to the valence-band top (30 atoms, 48 k-points): 1.9 min on 16 vCPUs (Intel Xeon).", "Its runs, timed or not, include those on the perfect crystal, and the semilocal search for the defect's structures."]}}